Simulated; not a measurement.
{"formula": "Ba4Ru3PoO12", "space_group": "C2/m", "property": "band gap", "method": {"name": "HSE06, without phonons or spin–orbit coupling", "program": "dft", "known_error": "In our one test on a magnet of a 4d or 5d metal HSE06's gap was about 2 eV wider than the measured one, and in 44 magnetic insulators of 3d metals it missed by 0.7 eV on average."}, "notes": ["Whether the gap is direct is judged in the zone of the magnetic cell, which is twice as large as the crystal's primitive cell and folds its bands.", "Spin–orbit coupling, which is left out, may change this gap.", "The remaining notes are on the crystal's structure and ground state.", "Nearly all the compounds of Po from which the hull is built are copies of like elements' compounds, so a missing competing phase is likelier than usual.", "The magnetic orders were compared without spin–orbit coupling, which is strong on Ru, and can change which is lowest.", "r²SCAN can choose the wrong magnetic order, or give one to a crystal that really has none."], "caution": "Some of these results are doubtful; see the notes after them.", "values": {"band_gap_eV": 1.48, "gap_type": "indirect", "least_direct_gap_eV": 1.56, "band_gap_with_spin_orbit_eV": null}, "structure": {"cell": {"a": 10.211, "b": 5.873, "c": 10.258, "beta": 107.35}, "sites": [["Ba", "4i", 0.2096, 0, 0.647], ["Ba", "4i", 0.3717, 0, 0.1052], ["Ru", "2a", 0, 0, 0], ["Ru", "4i", 0.0975, 0, 0.2574], ["Po", "2d", 0, 0.5, 0.5], ["O", "4i", 0.0994, 0, 0.8553], ["O", "4i", 0.2995, 0, 0.3443], ["O", "8j", 0.0715, 0.2368, 0.3852], ["O", "8j", 0.1225, 0.233, 0.1247]], "relaxed_in": "r²SCAN", "starting_structure": "a guess, made by putting other elements into another crystal's structure, with its cell estimated from like compounds, by learned potentials and a fit to DFT's volumes"}, "ground_state": {"method": "r²SCAN", "program": "dft", "energy_above_hull_meV_per_atom": 13, "band_gap_eV": 0.42, "band_gap_with_spin_orbit_eV": 0.38, "magnetic_order": "antiferromagnetic"}, "notes_on_the_results": {"notes": ["HSE06 can hold up moments and open a false gap in a compound of a 4d or 5d metal that is really a metal, as many ruthenates and molybdates are.", "HSE06 with spin–orbit coupling isn't set up here for magnets. The change that the coupling makes in r²SCAN would leave a gap of 1.44 eV, but what it does to this partly filled shell there needn't hold in HSE06.", "The remaining notes are on the crystal's structure and ground state.", "The crystal's relaxation began in space group R-3m with 20 atoms in the primitive cell, and didn't keep that symmetry.", "The ground state's band edges weren't searched for again with spin–orbit coupling, so its gap with that may be too wide."]}, "run_times": {"this_property": ["HSE06 single point with band energies (40 atoms, 12 k-points, bands at 13 k-points, spin-polarised): 3.6 min on 32 vCPUs (Intel Xeon)."]}}